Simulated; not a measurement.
{"formula": "Cu3ZnTe4", "space_group": "P-43m", "property": "relaxed structure and formation energy", "method": {"name": "r²SCAN", "program": "dft", "known_error": "On compounds other than oxides and halides in our tests, it missed measured formation enthalpies by 0.06 eV per atom and volumes by 1.6% on average. Its competing phases and elements may have used any of our builds. Put on one zero, their energies agreed within 0.13 meV per atom in nine of ten, but about one magnetic run in fifty ended in another state."}, "notes": ["A learned potential took the relaxation's first steps, and DFT finished it. No distortion of lower symmetry was looked for, except any that an order of spins or orbitals brings, so the crystal may be unstable against one.", "The values with spin–orbit coupling rest on a further run, with no atom moved. All the others leave it out.", "The hull is built from a list of measured and predicted phases of these elements, in the same method. Most of those were relaxed by a learned potential and then loosely by DFT, which in a few left the potential's cell as it was.", "In our tests the cohesive energies of 22 transition metals missed by 0.4 eV per atom on average, and a compound carries its elements' errors in proportion.", "The states at the Fermi level are averaged over about 0.1 eV.", "The formation energy is relative to fcc Cu, hcp Zn and trigonal Te.", "Our list of phases has no other structure of this formula, so none was compared."], "structure": {"cell": {"a": 5.772}, "sites": [["Cu", "3c", 0, 0.5, 0.5], ["Zn", "1b", 0.5, 0.5, 0.5], ["Te", "4e", 0.2302, 0.2302, 0.2302]], "relaxed_in": "r²SCAN", "before_relaxation": {"source": "a calculated one from the Alexandria database", "space_group": "P-43m", "cell": {"a": 5.799}, "sites": [["Cu", "3c", 0, 0.5, 0.5], ["Zn", "1b", 0.5, 0.5, 0.5], ["Te", "4e", 0.228, 0.228, 0.228]]}}, "values": {"formation_energy_eV_per_atom": -0.127, "energy_above_hull_meV_per_atom": 83, "cohesive_energy_eV_per_atom": 2.91, "band_gap_eV": 0.0, "states_at_fermi_level_per_eV_per_atom": 0.55, "unenhanced_sommerfeld_coefficient_mJ_per_K2_per_mol_of_atoms": 1.29, "density_g_per_cm3": 6.62, "volume_Å3_per_atom": 24.04, "magnetic_order": "none", "formation_energy_with_spin_orbit_eV_per_atom": -0.127, "band_gap_with_spin_orbit_eV": 0.0, "states_at_fermi_level_with_spin_orbit_per_eV_per_atom": 0.53, "dimensions_of_bonding": 3, "is_polar": false, "nearest_neighbours_Å": {"Cu–Te": 2.57, "Zn–Te": 2.7}, "neighbours": {"Cu": "4 Te at 2.57 Å and 2 Zn at 2.89 Å [CuTe₄ tetrahedron, angles 105 to 118°]", "Zn": "4 Te at 2.70 Å and 6 Cu at 2.89 Å [ZnTe₄ tetrahedron]", "Te": "3 Cu at 2.57 Å and 1 Zn at 2.70 Å"}, "lowest_mixture_of_other_formulas": [{"formula": "CuTe", "space_group": "C2/m", "share_of_atoms": 0.75, "formation_energy_eV_per_atom": -0.091, "structure_is_from": "our own calculations"}, {"formula": "ZnTe", "space_group": "F-43m", "share_of_atoms": 0.25, "formation_energy_eV_per_atom": -0.568, "structure_is_from": "the Materials Project"}], "energy_above_that_mixture_meV_per_atom": 83}, "notes_on_the_results": {"notes": ["Through its 4 Te, Cu shares edges with 2 Zn, and corners with 8 Cu (Cu–Te–Cu 105°). Through its 4 Te, Zn shares edges with 6 Cu.", "The CuTe in the mixture lies 12 meV per atom below a measured form, which is in space group Pmmn (COD 1526237).", "No lower state came from starting with parallel or opposed spins."]}, "run_times": {"relaxation_and_ground_state": ["The learned potential PET-MAD, first guess at the structure, which DFT may not use (8 atoms): 10 s on 4 vCPUs (Intel Xeon).", "r²SCAN single point, 7 runs (8 atoms): from 10 s (256 k-points, light settings) to 47 s (256 k-points, spin-polarised, light settings) on 4 vCPUs (Intel Xeon), summing to 2.7 min.", "r²SCAN single point, 3 runs (16 atoms, 128 k-points, spin-polarised, light settings): 17 to 33 s each on 16 vCPUs (Intel Xeon), summing to 79 s.", "r²SCAN relaxation (8 atoms, 256 k-points, 3 steps): 16 s on 4 vCPUs (Intel Xeon).", "r²SCAN single point with band energies (8 atoms, 256 k-points, bands at 55 k-points): 27 s on 4 vCPUs (Intel Xeon).", "r²SCAN single point with density of states (8 atoms, 5×5×5 k-mesh, 10×10×10 k-mesh for the density of states): 40 s on 4 vCPUs (Intel Xeon).", "r²SCAN+SOC single point with density of states (8 atoms, 5×5×5 k-mesh, 10×10×10 k-mesh for the density of states): 42 s on 16 vCPUs (Intel Xeon).", "Together these used 49 vCPU-minutes."]}}